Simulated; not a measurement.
{"formula": "SrLaPd4", "space_group": "F-43m", "property": "orbital make-up of the electronic states", "method": {"name": "r²SCAN, with Löwdin's projections of the states", "program": "our DFT code", "known_error": "In our tests on 61 crystals, our DFT code and VASP agreed within 0.05 eV on a centre and 1 point on a share nine times in ten, but another choice of orbitals often changes a share by 10 to 60% of itself, and typically moves a centre by 0.1 eV, or by 0.3 for an early metal's d and 0.7 for a metal's p."}, "notes": ["Our DFT code projects the states on free atoms' orbitals, made orthogonal by Löwdin's method, and our own script averages over energy, so counts and shares are approximate.", "A shell's centre is the mean energy of the middle 80% of its filled states, over all its element's atoms, and its marks are the means around their 10% and 90% points. Its count includes its share of the bonds, so a formally empty shell has one too.", "Energies are from the Fermi level, and states are counted down to −12 eV, or −17 for La 5d. A shell may have gaps between its marks, so its centre is a mean and needn't be a level. Weight in a distant band can pull a mark far out, and the centre too.", "Densities of states are of both spins, and are converged to about 5%, except beside narrow peaks and in dips. Those at the Fermi level are averaged over about 0.1 eV, so beside a steep edge they take in its tail.", "The rest of the states lies in shells that aren't named, such as most elements' outer s, or in no orbital, as between the atoms. Most metals' empty p shells aren't projected on, so their neighbours' counts and shares take in part of that weight.", "The empty d shell of Sr is projected on for the shares, and not for the counts.", "The d shells of Sr and La are wide enough to take in part of the neighbours' states, so their weight in the filled states and at the Fermi level can be too high.", "The f shell of La is empty in the free atom, so its count is mixed in from other states, and its weight in the filled states and at the Fermi level depends much on the projection."], "structure": {"cell": {"a": 7.838}, "sites": [["Sr", "4a", 0, 0, 0], ["La", "4c", 0.25, 0.25, 0.25], ["Pd", "16e", 0.625, 0.625, 0.625]], "relaxed_in": "r²SCAN", "starting_structure": "a calculated one from the Alexandria database"}, "values": {"filled_shells": {"La 5d": {"electrons_per_atom": 2.2, "centre_eV": -2.61, "lower_mark_eV": -4.4, "upper_mark_eV": -0.2}, "La 4f": {"electrons_per_atom": 0.2, "centre_eV": -2.37, "lower_mark_eV": -4.0, "upper_mark_eV": -0.6}, "Pd 4d": {"electrons_per_atom": 9.4, "centre_eV": -2.9, "lower_mark_eV": -4.3, "upper_mark_eV": -1.4}}, "states_at_the_fermi_level_per_eV_per_atom": 0.66, "mean_states_per_eV_per_atom_in_ranges_from_the_fermi_level": {"−1.5 to 0 eV": 0.57, "−0.3 to 0 eV": 0.64, "0 to 0.3 eV": 0.44, "0 to 1.5 eV": 0.65}, "shares_at_the_fermi_level_percent": {"Pd 4d": 31, "La 5d": 22, "Sr 4d": 9, "La 4f": 2, "the rest": 37}, "states_at_the_fermi_level_per_eV_per_atom_of_its_element": {"Sr 4d": 0.34, "La 5d": 0.88, "La 4f": 0.061, "Pd 4d": 0.31}}, "ground_state": {"method": "r²SCAN", "program": "our DFT code", "energy_above_hull_meV_per_atom": 24, "magnetic_order": "none"}, "notes_on_the_results": {"notes": ["Within 1.5 eV of the Fermi level the density of states, per eV and atom and averaged over about 0.1 eV, is highest (1.44) at the lower end of that range. Within 1.5 eV of the Fermi level it is lowest (0.16) at +0.50 eV."]}, "run_times": {"this_property": ["Our DFT code, r²SCAN single point with density of states, 2 runs (6 atoms, 8×8×8 k-mesh, 15×15×15 k-mesh for the density of states): 32 to 35 s each on 4 vCPUs (AMD EPYC).", "Of these, the runs added for the analysis of the shells (methods run: r²SCAN) used 2.3 vCPU-minutes.", "Of these, the runs added for the analysis of the Fermi level (methods run: r²SCAN) used 2.1 vCPU-minutes.", "A calculation may also rest on runs that weren't added for it."]}}